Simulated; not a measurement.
{"step": "MoO2Br2* → MoOBr2* + O*", "covered_by": "B*, 26 in the cell, or 23.2 a nm²", "face": "Mo(110)", "about": "Part of a network of reactions for the thermal atomic layer deposition of Mo on itself. The slab was cut from the crystal at rev-vdW-DF2's lattice (a = 3.149 Å), and is 6.7 Å thick, with its lowest 50% of atoms held. In rev-vdW-DF2's tests of this slab with Cl, CO and an adatom, a finer k-mesh than the energies' moved an energy of adsorption by up to 0.03 eV (1.5%), a wider cell (where the site was the same) by 0.02 eV (0.8%), and more held layers by 0.02 eV (0.9%), where the percentages are of those energies' mean size. ", "method": "Plane-wave PAW DFT in our DFT code. rev-vdW-DF2 made the structures and vibrations, from starts that learned potentials proposed, and r²SCAN+rVV10, optB88-vdW and RPBE are single points on those structures. optB88-vdW is close kin to rev-vdW-DF2, so their agreement shows little. RPBE has no dispersion, so it binds large fragments too weakly, to the slab and to each other. A star marks what is adsorbed. Energies are electronic, with no zero-point energy unless they say so. PET-MAD ran with D3 dispersion. The slab is Mo64, with its lowest 32 atoms held, in a cell of 1.12 nm² by 25 Å, with a dipole correction. Its k-mesh is 2×2 shifted for structures and 3×3 for energies, which are extrapolated from a Gaussian smearing of 0.2 eV. Each energy had a search for lower electronic states. rev-vdW-DF2's also tested for a magnet, and the other methods have spin only where it found one. In a bond or a structure the slab's atoms are marked (s) and the layer's (l), and z is from the slab's highest atom under the layer alone. Atoms count as bonded within 1.22 times the sum of their covalent radii plus 0.1 Å, and hollows of different stacking aren't told apart. Wavenumbers are with the slab held still, so by the reduced mass the stretch of a bond to one of its atoms is too low, by up to about half where that atom is much the lighter. The layer is held still too, so the stretch of a heavy atom's bond to one of its light atoms can be several times too low. The layer serves as the surface. Its atoms stay near their places in the lowest arrangement found in which all touch the slab, and none of the slab's moves by over about 1.8 Å. Each energy is taken against that layer alone. Whatever the equation names is added to the whole layer. Whether such a layer would form, or last at a process's temperature, isn't tested here. Each reactant and product is at its lowest found, in a cell of its own with the whole layer. But MoO2Br2* was sought by landing the free molecule, so a lower form may lie behind a barrier. A path may pass through such a form, and the values still count from the given one.", "the_layer_alone_in_rev-vdW-DF2": {"copies_by_their_bonds": {"B to 3 Mo": 22, "B to 4 Mo": 4}, "contacts_of_bonding_length_between_copies": {"B–B": 40}}, "search": "The learned potential PET-MAD began 18 scans and 40 guesses with the bonds half made, and refined the lowest. DFT tried 4 of its lowest paths, and a lower one may exist. Moves between sites are taken to be faster than the step.", "known_errors": ["Against 15 barriers of small molecules on Ru, Rh, Ir and NiAl, derived from measurements (three are those of functionals that match molecular beams, one of them RPBE), the mean absolute error was 0.41 eV (46% of the mean size) in rev-vdW-DF2, 0.50 (55%) in r²SCAN+rVV10, 0.35 (39%) in optB88-vdW and 0.16 (18%) in RPBE. On average rev-vdW-DF2 put the 7 from the gas 0.56 eV (77%) too low, the 5 splittings on the surface 0.29 eV (31%) too low and the 3 recombinations 0.28 eV (22%) too high. In rev-vdW-DF2, 29 differences between them of over 0.2 eV (0.87 on average) were 58% off, and 86% had the right sign. So rev-vdW-DF2 missed our pass mark (0.2 eV and 25%, with differences under 50% off and 85% right in sign). RPBE met it. Trends between faces are barely tested. No measured case had a halogen, a precursor or a large ligand, or was on Mo or a silicide.", "In all 26 whole reactions that were checked against tabulated enthalpies (of metal halides, carbonyls and RuO₄), all four methods put the way from the gaseous precursor to the film too far uphill, by a mean 1.6 to 1.9 eV a molecule (47% to 57% of the mean size). Their spread doesn't show this error, and how it's shared among the steps is unknown.", "That check is of clean faces. Among spectators only two values were checked, water's binding among O on Ru and CO's barrier to burning among O on Rh (with 0.44 of a layer, against the measured 0.5), and the mean absolute error was 0.18 eV (20% of the mean size) in rev-vdW-DF2, 0.33 (37%) in r²SCAN+rVV10, 0.18 (21%) in optB88-vdW and 0.27 (30%) in RPBE. These are too few for a pass.", "A lower arrangement may exist. A fragment that is no step's reactant has seldom had such a start.", "Of 161 random states and tops on covered faces, a search twice as long from another seed found one lower by over 0.1 eV for 29 (18%), by 1.12 eV at most, and only a higher one for 25. It found one for 1 of the 2 that had none.", "In 14 random cases with no spin in the narrower cells, VASP's r²SCAN+rVV10 gave the saddles' heights over their two ends within 0.008 eV of this program's on average (1.0% of their mean size), and 0.04 eV at worst."], "outcome": "The top is a saddle that was converged on DFT's forces, with a negative curvature along its mode. DFT relaxations from its two sides gave the structures before and after it. Those could stop at 0.05 eV/Å, so either may be a shelf and no true minimum.", "top_above_the_reactants_eV": {"covered": {"rev-vdW-DF2": 0.3, "r²SCAN+rVV10": 0.32, "optB88-vdW": 0.26, "RPBE": 0.15, "range": "0.17 eV, 66% of their mean size (0.06 eV without RPBE)"}, "clean": {"rev-vdW-DF2": 0.36, "r²SCAN+rVV10": 0.34, "optB88-vdW": 0.34, "RPBE": 0.33}}, "top_above_the_free_molecule_eV": {"covered": {"rev-vdW-DF2": -1.67, "r²SCAN+rVV10": -1.78, "optB88-vdW": -1.75, "RPBE": -0.29, "range": "1.49 eV, 109% of their mean size (0.11 eV without RPBE)", "signs": "agree"}, "clean": {"rev-vdW-DF2": -5.08, "r²SCAN+rVV10": -5.71, "optB88-vdW": -5.03, "RPBE": -2.97}}, "rise_of_the_top_from_the_clean_face_eV": {"rev-vdW-DF2": 3.41, "r²SCAN+rVV10": 3.93, "optB88-vdW": 3.28, "RPBE": 2.69, "range": "1.24 eV, 37% of their mean size (0.65 eV without RPBE)", "signs": "agree"}, "rates": {"about": "By transition-state theory, at kT/h over the highest in free energy of the top and the two sides, with no tunnelling, diffusion or count of equivalent paths. Where two fragments meet, a constant is per site, and is to be multiplied by both coverages. The adsorbate's atoms vibrate harmonically on a rigid slab, with imaginary modes and those under 50 cm⁻¹ raised to that, which understates the entropy of what is loosely bound. They leave out the layer's own vibrations and the entropy of its arrangements. The products apart have no energy here, so no rise to them is counted.", "°C": [200, 300, 400], "forward": {"rev-vdW-DF2_zero_point_change_to_the_top_eV": -0.01, "rev-vdW-DF2_prefactor_over_the_top_at_300_°C_per_s": "3.6e+12", "log10_rate_constant_per_s": {"rev-vdW-DF2": [9.4, 10.0, 10.4], "r²SCAN+rVV10": [9.2, 9.8, 10.2], "optB88-vdW": [9.8, 10.3, 10.7], "RPBE": [11.0, 11.3, 11.5], "range": [1.8, 1.5, 1.3], "range_without_RPBE": [0.6, 0.5, 0.5]}}, "from_the_gas": {"about": "Of an ideal gas that is trapped at every collision, and then either leaves or takes this step, on 15 sites a nm².", "collisions_per_site_and_s_at_10_Pa": [4800.0, 4300.0, 4000.0], "log10_chance_per_collision": {"rev-vdW-DF2": [0.0, 0.0, 0.0], "r²SCAN+rVV10": [0.0, 0.0, 0.0], "optB88-vdW": [0.0, 0.0, 0.0], "RPBE": [-3.3, -3.7, -3.9], "range": [3.3, 3.7, 3.9], "range_without_RPBE": [0.0, 0.0, 0.0]}}}, "in_rev-vdW-DF2": {"apart": {"MoO2Br2*": "Mo to 3 B; O to 2 B"}, "along_the_path": {"before": {"eV_against_the_top_on_the_structures_mesh": -0.16, "parting_Mo1–O4_Å": 2.19, "bonded": "Mo to 3 B; O to 2 B"}, "top": {"eV_against_the_top_on_the_structures_mesh": 0.0, "parting_Mo1–O4_Å": 2.78, "bonded": "Mo to 3 B; O to 2 B"}, "after": {"eV_against_the_top_on_the_structures_mesh": -0.65, "parting_Mo1–O4_Å": 4.17, "bonded": "Mo to 5 B and 1 Mo; Br to 1 B; O to 2 B"}}, "at_the_top": {"bonds_to_the_slab_Å": {"Mo1–B(l)": [2.16, 2.69, 2.81], "O4–B(l)": [1.41, 1.45]}, "own_bonds_Å": {"Mo1–Br2": 2.41, "Mo1–Br3": 2.43, "Mo1–O5": 1.67}, "bader_charge_e": -1.18, "bader_charges_e": {"Mo1": 1.76, "Br2": -0.33, "Br3": -0.37, "O4": -1.57, "O5": -0.67}, "work_function_eV": {"the_layer_alone": 5.95, "with_it": 5.79}, "wavenumbers_cm-1": "30i 28 43 53 62 88 154 185 228 283 293 311 573 697 985", "structure_Å": "Mo1 0.00 0.00 3.73; Br2 -1.63 -1.54 4.60; Br3 -0.89 2.08 4.61; O4 1.89 1.82 2.82; O5 1.47 -0.52 4.33; B(l) 0.15 0.05 1.57; B(l) 1.84 0.82 1.77; B(l) -0.04 -1.73 1.66; B(l) 1.93 2.77 1.78"}}, "doubts": ["Some of these results are doubtful; see the notes after them."], "notes_on_the_results": {"doubts": ["In MoO2Br2* one Mo–O bond is 2.19 Å, against another's 1.67, so that ligand has nearly left.", "On PET-MAD 97 of 112 starts of MoO2Br2* on the clean face broke up, so it may split as it lands. Its state is only the lowest that stayed whole."]}, "run_times": ["a search for a fragment's layers with the learned potential PET-MAD (90 atoms): 1,291 s on 16 vCPUs (AMD EPYC).", "anneals by molecular dynamics, and relaxations with a learned potential, and not DFT (90 atoms): 108 s on one shared H100.", "relaxations with a learned potential, and not DFT (90 atoms): 1 s on one shared H100.", "rev-vdW-DF2 relaxation of a slab in our DFT code, 5 runs (90 atoms): 45 to 114 s each on 16 vCPUs (AMD EPYC, Intel Xeon).", "rev-vdW-DF2 single point on a slab in our DFT code, with a search for lower electronic states, 4 runs (90 to 95 atoms): 34 to 449 s each on 16 vCPUs (AMD EPYC, Intel Xeon).", "a search for a fragment's poses with the learned potential PET-MAD (95 atoms): 925 s on 16 vCPUs (Intel Xeon).", "a search for a step's saddles with the learned potential PET-MAD (95 atoms): 2,025 s on 16 vCPUs (AMD EPYC).", "rev-vdW-DF2 search for a saddle and its ends in our DFT code, with the learned potential PET-MAD choosing the steps (95 atoms): 10,119 s on 16 vCPUs (Intel Xeon).", "r²SCAN+rVV10 single point on a slab in our DFT code, with a search for lower electronic states, 2 runs (90 to 95 atoms): 202 to 268 s each on 16 vCPUs (AMD EPYC, Intel Xeon).", "optB88-vdW single point on a slab in our DFT code, with a search for lower electronic states, 2 runs (90 to 95 atoms): 79 to 87 s each on 16 vCPUs (AMD EPYC, Intel Xeon).", "RPBE single point on a slab in our DFT code, with a search for lower electronic states, 2 runs (90 to 95 atoms): 146 to 156 s each on 16 vCPUs (Intel Xeon).", "rev-vdW-DF2 force constants of an adsorbate by finite differences in our DFT code (95 atoms): 2,499 s on 16 vCPUs (Intel Xeon)."]}